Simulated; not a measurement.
{"formula": "Sr12RhAu6", "space_group": "R-3", "property": "orbital make-up of the electronic states", "method": {"name": "r²SCAN, with Löwdin's projections of the states", "program": "our DFT code", "known_error": "In our tests on 61 crystals, our DFT code and VASP agreed within 0.05 eV on a centre and 1 point on a share nine times in ten, but another choice of orbitals often changes a share by 10 to 60% of itself, and typically moves a centre by 0.1 eV, or by 0.3 for an early metal's d and 0.7 for a metal's p."}, "notes": ["Our DFT code projects the states on free atoms' orbitals, made orthogonal by Löwdin's method, and our own script averages over energy, so counts and shares are approximate.", "A shell's centre is the mean energy of the middle 80% of its filled states, over all its element's atoms, and its marks are the means around their 10% and 90% points. Its count includes its share of the bonds, so a formally empty shell has one too.", "Energies are from the Fermi level, and states are counted down to −12 eV. A shell may have gaps between its marks, so its centre is a mean and needn't be a level. Weight in a distant band can pull a mark far out, and the centre too.", "Densities of states are of both spins, and are converged to about 5%, except beside narrow peaks and in dips. Those at the Fermi level are averaged over about 0.1 eV, so beside a steep edge they take in its tail.", "The rest of the states lies in shells that aren't named, such as most elements' outer s, or in no orbital, as between the atoms. Most metals' empty p shells aren't projected on, so their neighbours' counts and shares take in part of that weight.", "The empty d shell of Sr is projected on for the shares, and not for the counts.", "The d shell of Sr is wide enough to take in part of the neighbours' states, so its weight at the Fermi level can be too high.", "These states are calculated without spin–orbit coupling, which would split Au 5d."], "values": {"filled_shells": {"Rh 4d": {"electrons_per_atom": 9.2, "centre_eV": -1.83, "lower_mark_eV": -2.0, "upper_mark_eV": -1.6}, "Au 5d": {"electrons_per_atom": 9.9, "centre_eV": -4.82, "lower_mark_eV": -5.0, "upper_mark_eV": -4.7}}, "states_at_the_fermi_level_per_eV_per_atom": 0.47, "mean_states_per_eV_per_atom_in_ranges_from_the_fermi_level": {"−1.5 to 0 eV": 0.53, "−0.3 to 0 eV": 0.33, "0 to 0.3 eV": 0.59, "0 to 1.5 eV": 0.95}, "shares_at_the_fermi_level_percent": {"Sr 4d": 59, "Au 5d": 1, "Rh 4d": 1, "the rest": 38}, "states_at_the_fermi_level_per_eV_per_atom_of_its_element": {"Sr 4d": 0.44, "Rh 4d": 0.092, "Au 5d": 0.019}}, "structure": {"cell": {"a": 13.825, "c": 12.866}, "sites": [["Sr", "18f", 0.0277, 0.2144, 0.3925], ["Sr", "18f", 0.0381, 0.1956, 0.8826], ["Rh", "3a", 0, 0, 0], ["Au", "18f", 0.0445, 0.2649, 0.6451]], "relaxed_in": "r²SCAN", "starting_structure": "a calculated one from the Alexandria database"}, "ground_state": {"method": "r²SCAN", "program": "our DFT code", "energy_above_hull_meV_per_atom": 33, "magnetic_order": "none"}, "notes_on_the_results": {"notes": ["Within 1.5 eV of the Fermi level the density of states, per eV and atom and averaged over about 0.1 eV, is highest (1.36) at +1.05 eV. It stays above half of that from +0.33 to +1.48 eV. Within 1.5 eV of the Fermi level it is lowest (0.083) at the lower end of that range."]}, "run_times": {"this_property": ["Our DFT code, r²SCAN single point with density of states, 2 runs (19 atoms, 4×4×4 k-mesh, 8×8×8 k-mesh for the density of states): 1.8 to 2.2 min each on 16 vCPUs (Intel Xeon).", "Of these, the runs added for the analysis of the shells (methods run: r²SCAN) used 35 vCPU-minutes.", "Of these, the runs added for the analysis of the Fermi level (methods run: r²SCAN) used 29 vCPU-minutes.", "A calculation may also rest on runs that weren't added for it."]}}